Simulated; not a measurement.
{"formula": "BaNiO3", "space_group": "P6_3/mmc", "property": "a calculation that gave no result", "of": {"calculation": "band gap's change with temperature"}, "method": {"name": "the non-adiabatic theory of Allen, Heine and Cardona, with r²SCAN's electrons and harmonic phonons from displaced atoms in a supercell", "program": "VASP 6.6.1, and our DFT code for the ground state and the response to a field"}, "notes": ["The remaining notes are on the crystal's structure and ground state.", "In a compound of low-spin Fe, Co or Ni without moments, the gap in r²SCAN+U can be too wide as well as too narrow."], "structure": {"cell": {"a": 5.65, "c": 4.779}, "sites": [["Ba", "2c", "1/3", "2/3", 0.25], ["Ni", "2a", 0, 0, 0], ["O", "6h", 0.8531, 0.7062, 0.25]], "relaxed_in": "r²SCAN+U (U = 2.4 eV on Ni)", "starting_structure": "a calculated one from the Materials Project"}, "ground_state": {"method": "r²SCAN+U", "program": "our DFT code", "energy_above_hull_meV_per_atom": 0, "magnetic_order": "none"}, "notes_on_the_results": {"notes": ["In r²SCAN it has an imaginary phonon, of 3i meV, away from Γ, so there are no harmonic vibrations to average over. So soft a mode depends on the functional and the meshes, and needn't mean that the crystal distorts. That phonon's wave vector is (0.333, 0.333, 0), in the reciprocal axes of the cell that is given.", "The vibrations are calculated without Hubbard's correction, in the cell that was relaxed with it, so this may come from the calculation and not from the crystal.", "The remaining notes are on the crystal's structure and ground state.", "The crystal's relaxation began in space group P6_3mc with 10 atoms in the primitive cell, and ended within 0.03 Å of the higher symmetry of space group P6_3/mmc."]}, "run_times": {"this_calculation": ["Our DFT code, r²SCAN single point (10 atoms, 150 k-points): 6 s on 4 vCPUs (AMD EPYC).", "Our DFT code, r²SCAN DFPT permittivity and Born charges with their ground state (10 atoms, 150 k-points, further k-points of its own for the field's response): 9 s on 16 vCPUs (AMD EPYC).", "The learned potential PET-OMAD, relaxation, and quasi-harmonic phonons in supercells (10-atom unit cell): 2.0 min on 4 vCPUs (AMD EPYC)."]}}